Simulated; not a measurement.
{"formula": "Ti3GeC2", "space_group": "P6_3/mmc", "property": "the optical frequencies, with the atoms that move in each", "method": {"name": "lattice dynamics at Γ, starting from the crystal as relaxed in optB88-vdW", "program": "VASP 6.6.1", "run_in": "optB88-vdW", "as_run": ["VASP calculated the vibrations at Γ from displacements in optB88-vdW, for the relaxed crystal."], "in_general": "The harmonic frequencies at the zone centre of the primitive cell are calculated in the ground state's own method and magnetic order, for a metal or an insulator. They leave out the longitudinal shift, anharmonicity and the rest of the zone, so they can't show that a crystal is stable. Against 15 or more crystals' measurements, r²SCAN's and HSE06's highest frequency was typically 2 or 3% off, more if soft. Our DFT code gives the force constants, or VASP the forces on displaced atoms, from which our own scripts take them. The scripts impose the crystal's symmetry and the acoustic sum rule, and find the modes."}, "notes": ["VASP calculated the vibrations at Γ from displacements in optB88-vdW, for the relaxed crystal."], "structure": {"cell": {"a": 3.099, "c": 17.817}, "sites": [["Ti", "2a", 0, 0, 0], ["Ti", "4f", "1/3", "2/3", 0.1327], ["Ge", "2b", 0, 0, 0.25], ["C", "4f", "1/3", "2/3", 0.5719]], "relaxed_in": "optB88-vdW", "starting_structure": "a calculated one from the Materials Project"}, "values": {"lowest_optical_vibration_at_Γ_in_cm⁻¹": 82, "highest_vibration_at_Γ_without_the_longitudinal_shift_in_cm⁻¹": 659}, "notes_on_the_results": {"notes": ["Optical vibrations at Γ in cm⁻¹, each with the element that has the largest share of its kinetic energy: 82 (×2, 86% Ti), 88 (×2, 89% Ge), 120 (×2, 69% Ge), 127 (87% Ti), 152 (74% Ge), 179 (×2, 93% Ti), 179 (×2, 83% Ti), 235 (66% Ge), 267 (94% Ti), 267 (×2, 99% Ti), 269 (×2, 100% Ti), 293 (71% Ti), 390 (98% Ti), 398 (93% Ti), 552 (84% C), 556 (84% C), 606 (×2, 93% C), 606 (×2, 86% C), 607 (×2, 86% C), 608 (×2, 93% C), 651 (95% C), 659 (94% C).", "Each element's frequency in cm⁻¹, if one of its atoms moved in every primitive cell, all in step, with the other atoms held, as a root mean square over sites and directions: Ti 273, Ge 143 and C 576. That leaves out the forces between an atom and its own copies, the nearest 3.1 Å away, so an atom that moved alone could be far faster. The root mean square of all the frequencies at Γ, with the three acoustic ones as zero, is 389 cm⁻¹."]}, "run_times": {"this_calculation": ["VASP, optB88-vdW forces in one displaced cell for Γ phonons, 10 runs (12 atoms, 768 k-points): 3.8 to 14 min each on 16 vCPUs (AMD EPYC), summing to 86 min."]}}